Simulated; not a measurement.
{"formula": "NiZnSb2", "space_group": "P-3m1", "property": "Mössbauer parameters", "of": {"nucleus": "121Sb"}, "method": {"name": "r²SCAN", "program": "dft", "known_error": "In our tests its isomer shifts missed 16 measured ones by 0.5 mm/s on average, and its quadrupole couplings missed 83 measured ones of various elements, three of them Sb's, by 10% in the median."}, "notes": ["The parameters are for atoms at rest. Velocities are for the γ ray of 37.13 keV. The coupling is eQVzz, for the ground level's tabulated quadrupole moment Q of −543 mb (Stone, IAEA, INDC(NDS)-0833, 2021).", "The isomer shift is against InSb, from the density at the nucleus by a straight line that is fitted to the measured shifts of 16 sites. In our tests that line put InSb itself at +0.47 mm/s, and not at zero. How well it ranks similar crystals hasn't been tested.", "Spin–orbit coupling is left out, which can move the gradients at and beside Sb. In our tests it moved some heavy elements' by next to nothing, and Bi's in Bi₂Se₃ by over half."], "values": {"sites": {"Sb": {"isomer_shift_mm_per_s": -1.21, "quadrupole_coupling_mm_per_s": -1.15, "Vzz_1e21_V_per_m2": 2.63, "asymmetry": 0, "Vzz_axis": "along c"}}}, "structure": {"cell": {"a": 4.221, "c": 5.098}, "sites": [["Ni", "1a", 0, 0, 0], ["Zn", "1b", 0, 0, 0.5], ["Sb", "2d", "1/3", "2/3", 0.2094]], "relaxed_in": "r²SCAN", "starting_structure": "a calculated one, made by putting other elements into a structure from the Materials Project or the Crystallography Open Database and relaxing it with the learned potential PET-OMat"}, "ground_state": {"method": "r²SCAN", "program": "dft", "energy_above_hull_meV_per_atom": 67, "magnetic_order": "none"}, "notes_on_the_results": {"notes": ["By Löwdin's projections, Sb's valence shell holds 1.82 s and 3.65 p electrons, of which the p orbital along the axis of Vzz holds 1.19 electrons, and the two across it 1.23 each on average. These counts move charge from anions to cations, so they compare only between sites with like neighbours, and to about 0.03 electron. In our tests an imbalance of under 0.2 electron followed the gradient poorly. In a few test crystals an s electron was worth about −19 mm/s of shift, and a p electron +1."]}, "run_times": {"this_property": ["r²SCAN single point with electric field gradients, 2 runs (4 atoms): 11 s (5,808 k-points) and 19 s (13,122 k-points) on 16 vCPUs (AMD EPYC).", "r²SCAN single point (4 atoms, 3,159 k-points): 32 s on 4 vCPUs (AMD EPYC).", "Together these used 10 vCPU-minutes."]}}